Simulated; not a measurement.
{"formula": "La2Cu2O5", "space_group": "P-1", "property": "relaxed structure and formation energy", "method": {"name": "r²SCAN", "program": "dft", "known_error": "On oxides and halides in our tests, it missed measured formation enthalpies by 0.07 eV per atom and volumes by 1% on average. Its competing phases and elements may have used any of our builds. Put on one zero, their energies agreed within 0.13 meV per atom in nine of ten, but about one magnetic run in fifty ended in another state."}, "notes": ["The hull is built from a list of measured and predicted phases of these elements, in the same method. Most of those were relaxed by a learned potential and then loosely by DFT, which in a few left the potential's cell as it was.", "In our tests the cohesive energies of 22 transition metals missed by 0.4 eV per atom on average, and a compound carries its elements' errors in proportion.", "A label such as La1 counts that element's sites, in the structure's order.", "The formation energy is relative to double hcp La, fcc Cu and O₂ molecules.", "Its gap is called direct or indirect in the zone of the magnetic cell, which is twice as large as the crystal's primitive cell and folds its bands.", "r²SCAN can choose the wrong magnetic order, or give one to a crystal that really has none."], "caution": "Some of these results are doubtful; see the notes after them.", "structure": {"cell": {"a": 3.752, "b": 7.188, "c": 13.82, "alpha": 76.07, "beta": 83.03, "gamma": 74.9}, "sites": [["La", "2i", 0.2623, 0.3074, 0.2296], ["La", "2i", 0.3744, 0.2742, 0.9633], ["La", "2i", 0.4551, 0.7529, 0.3045], ["Cu", "2i", 0.0386, 0.6309, 0.5576], ["Cu", "2i", 0.0734, 0.986, 0.8613], ["Cu", "2i", 0.232, 0.9732, 0.5784], ["O", "1a", 0, 0, 0], ["O", "2i", 0.0715, 0.3449, 0.576], ["O", "2i", 0.1155, 0.6569, 0.1758], ["O", "2i", 0.1544, 0.9765, 0.7197], ["O", "2i", 0.2206, 0.6251, 0.9169], ["O", "2i", 0.2362, 0.0805, 0.4299], ["O", "2i", 0.3143, 0.5944, 0.6725], ["O", "2i", 0.4266, 0.0155, 0.1383]], "relaxed_in": "r²SCAN", "before_relaxation": {"source": "a calculated one from the Alexandria database", "space_group": "P-1", "cell": {"a": 3.77, "b": 7.236, "c": 13.905, "alpha": 76.08, "beta": 83.43, "gamma": 75.06}, "sites": [["La", "2i", 0.2702, 0.3095, 0.2297], ["La", "2i", 0.3725, 0.2764, 0.9632], ["La", "2i", 0.4571, 0.7535, 0.3045], ["Cu", "2i", 0.0433, 0.6292, 0.559], ["Cu", "2i", 0.0712, 0.9857, 0.8619], ["Cu", "2i", 0.2289, 0.9793, 0.5785], ["O", "1a", 0, 0, 0], ["O", "2i", 0.0626, 0.3408, 0.5774], ["O", "2i", 0.1282, 0.6574, 0.1726], ["O", "2i", 0.1511, 0.9774, 0.721], ["O", "2i", 0.2197, 0.6254, 0.9182], ["O", "2i", 0.2355, 0.0896, 0.4282], ["O", "2i", 0.3081, 0.5878, 0.6783], ["O", "2i", 0.4279, 0.0171, 0.1383]]}}, "values": {"formation_energy_eV_per_atom": -2.375, "energy_above_hull_meV_per_atom": 32, "cohesive_energy_eV_per_atom": 5.69, "band_gap_eV": 0.73, "gap_is_direct": false, "least_direct_gap_eV": 0.78, "density_g_per_cm3": 6.93, "volume_Å3_per_atom": 12.91, "magnetic_order": "antiferromagnetic", "kind_of_order_is_decided_in_this_method": true, "net_moment_μB_per_formula_unit": 0.0, "dimensions_of_bonding": 3, "is_polar": false, "nearest_neighbours_Å": {"Cu–O": 1.87, "La–O": 2.38}, "neighbours": {"La1": "9 O at 2.38 to 2.86 Å and 2 Cu at 3.11 and 3.16 Å", "La2": "9 O at 2.38 to 2.71 Å", "La3": "9 O at 2.38 to 3.14 Å and 1 Cu at 3.13 Å", "Cu1": "4 O at 1.90 to 2.10 Å, 3 Cu (2 at 2.83 and 1 at 3.01 Å) and 1 La at 3.11 Å", "Cu2": "6 O (4 at 1.87 to 1.96 and 2 at 2.42 to 2.45 Å) [CuO₆ octahedron, uneven bonds, angles 86 to 93°]", "Cu3": "6 O (4 at 1.92 to 2.01 and 2 at 2.57 to 2.68 Å) and 3 Cu (1 at 2.80 and 2 at 2.83 Å)", "O1, O4 and O8": "2 Cu at 1.87 to 1.96 Å (179 to 180° apart) and 4 La at 2.58 to 2.79 Å", "O2": "3 Cu (1 at 1.90, 1 at 1.98 and 1 at 2.57 Å, the nearest two 94° apart) and 2 La at 2.42 and 2.55 Å", "O3 and O5": "5 La at 2.38 to 2.90 Å and 1 Cu at 2.42 to 2.45 Å", "O6": "4 Cu at 1.92 to 2.10 Å and 2 La at 2.86 and 3.14 Å", "O7": "2 Cu at 1.93 and 2.68 Å and 3 La (1 at 2.38, 1 at 2.44 and 1 at 2.53 Å)"}, "shortest_distances_of_other_pairs_Å": {"La–La": 3.71}, "lowest_mixture_of_other_formulas": [{"formula": "La2CuO4", "space_group": "I4/mmm", "share_of_atoms": 0.778, "formation_energy_eV_per_atom": -2.874, "structure_is_from": "the Materials Project"}, {"formula": "CuO", "space_group": "C2/c", "share_of_atoms": 0.222, "formation_energy_eV_per_atom": -0.771, "structure_is_from": "the Materials Project"}], "energy_above_that_mixture_meV_per_atom": 32}, "measured": ["Measured on La2Cu2O5 (Pbam): volume 12.53 Å³/atom (diffraction).", "Measured on La2Cu2O5 (Pbam): volume 12.52 Å³/atom (296 K, diffraction)."], "notes_on_the_results": {"notes": ["DFT reaches this structure both by itself and after a learned potential has taken the relaxation's first steps. No distortion of lower symmetry was looked for, except any that an order of spins or orbitals brings, so the crystal may be unstable against one.", "Through its 9 O, La1 shares faces with 4 La and 4 Cu, edges with 4 La and 1 Cu, and corners with 5 La and 3 Cu. Through its 9 O, La2 shares faces with 5 La and 4 Cu, edges with 4 La, and corners with 8 La and 1 Cu. Through its 9 O, La3 shares faces with 4 La and 4 Cu, edges with 2 La and 1 Cu, and corners with 5 La and 6 Cu. Through its 4 O, Cu1 shares edges with 2 La and 3 Cu, and corners with 5 La and 2 Cu (Cu–O–Cu 115 to 169°). Through its 6 O, Cu2 shares faces with 8 La, and corners with 2 La and 4 Cu (Cu–O–Cu 179 to 180°). Through its 6 O, Cu3 shares faces with 4 La, edges with 4 Cu, and corners with 3 La and 5 Cu (Cu–O–Cu 115 to 179°).", "Another structure of this formula, a measured one (COD 2005541) in space group Pbam, lies 17 meV per atom below the crystal. That structure has a formation energy of −2.392 eV per atom and 12.4 Å³ per atom, and is listed with 18 atoms in its primitive cell. On its own mesh of k-points, that structure's gap is 0.7 eV in r²SCAN (a full calculation may find another magnetic order, and a gap that differs by about 1 eV).", "Without a U, the gap in r²SCAN of a compound with moments on an open d shell can be several times too narrow."]}, "run_times": {"relaxation_and_ground_state": ["The learned potential PET-MAD, first guess at the structure, which DFT may not use (27 atoms): 17 s on 4 vCPUs (AMD EPYC).", "r²SCAN single point, 111 runs: from 16 s (27 atoms, 96 k-points, light settings) to 2.7 min (27 atoms, 294 k-points, spin-polarised) on 16 vCPUs (AMD EPYC), summing to 1.7 h.", "r²SCAN relaxation, 12 runs (spin-polarised): from 44 s (27 atoms, 48 k-points, 5 steps) to 7.6 min (54 atoms, 64 k-points, 14 steps) on 16 vCPUs (AMD EPYC), summing to 35 min.", "r²SCAN single point, 10 runs (spin-polarised): from 76 s (27 atoms, 96 k-points, light settings) to 16 min (54 atoms, 48 k-points, light settings) on 16 vCPUs (AMD EPYC), summing to 55 min.", "r²SCAN single point (54 atoms, 60 k-points, spin-polarised, light settings): 8.2 min on 32 vCPUs (AMD EPYC).", "r²SCAN single point, with its SCF unconverged (54 atoms, 60 k-points, spin-polarised, light settings): 5.8 min on 16 vCPUs (AMD EPYC).", "r²SCAN single point with band energies, 3 runs (54 atoms, 64 k-points, spin-polarised): from 86 s (bands at 15 k-points) to 3.4 min (bands at 111 k-points) on 16 vCPUs (AMD EPYC), summing to 7.8 min.", "Together these used 59 vCPU-hours."]}}